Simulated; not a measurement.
{"series": "Na on Si's site in different crystals, at a charge of −3, as a scatterer of heat", "what_changes": "the host, in order of its own conductivity", "about": "These values are gathered from the members' own records, and the series may have further members that aren't given here. A pair of members is compared in the methods that have both. The methods disagree on it if two put it in opposite orders, each by more than any stated margin, and it's otherwise too close to tell if one is within that margin. Signs are counted likewise. A percentage is null where the mean size is within the margin. Agreement between methods doesn't show that they're right.", "quantities": [{"quantity": "the thermal resistivity that 1e20 defects per cm³ add at 300 K, in m K/kW", "methods_and_checks": ["Each value is from VASP's force constants in that method, our T-matrix for one defect, and phono3py's Boltzmann equation, with our own sum over the three lowest branches. HSE06 and PBEsol take part of their force constants from r²SCAN, so the three aren't independent. Scattering by free carriers is left out, and for dopants that give them the measured added resistivity is typically four times r²SCAN's. For other impurities r²SCAN's is typically off by a factor of 1.6, either way. Both missed our pass mark of 1.5. Defects nearly always lower the conductivity, so the tally of signs says little here."], "members": [{"member": "β-Si3N4", "note": "Our conductivity of pure β-Si3N4 is 1.5 to 2 times the measured one.", "r²SCAN": 9.68, "HSE06": 9.7, "PBEsol": 12.2}, {"member": "4H-SiC", "note": "It's at 2a (0, 0, 0).", "r²SCAN": 2.33, "HSE06": 2.32, "PBEsol": 2.55}], "agreement": {"all methods": {"on_each_member's_sign": {"agree": 2, "disagree": 0}, "on_each_pair's_order": {"agree": 1, "disagree": 0}}, "HSE06 against r²SCAN": {"on_each_member's_sign": {"agree": 2, "disagree": 0}, "on_each_pair's_order": {"agree": 1, "disagree": 0}, "mean_difference": 0.005, "mean_absolute_difference_as_percent_of_the_mean_size": 0.2, "mean_absolute_difference_in_changes_between_members_as_percent_of_their_mean_size": 0.4}, "PBEsol against r²SCAN": {"on_each_member's_sign": {"agree": 2, "disagree": 0}, "on_each_pair's_order": {"agree": 1, "disagree": 0}, "mean_difference": 1.37, "mean_absolute_difference_as_percent_of_the_mean_size": 22.8, "mean_absolute_difference_in_changes_between_members_as_percent_of_their_mean_size": 31.3}}}, {"quantity": "the fall in the conductivity, as a mean over directions, at 300 K with 1e20 defects per cm³, in per cent", "methods_and_checks": ["Each value is from VASP's force constants in that method, our T-matrix for one defect, and phono3py's Boltzmann equation, with our own sum over the three lowest branches. HSE06 and PBEsol take part of their force constants from r²SCAN, so the three aren't independent. Scattering by free carriers is left out, and for dopants that give them the measured added resistivity is typically four times r²SCAN's. For other impurities r²SCAN's is typically off by a factor of 1.6, either way. Both missed our pass mark of 1.5. Defects nearly always lower the conductivity, so the tally of signs says little here."], "members": [{"member": "β-Si3N4", "note": "Our conductivity of pure β-Si3N4 is 1.5 to 2 times the measured one.", "r²SCAN": 66.8, "HSE06": 66.8, "PBEsol": 66.9}, {"member": "4H-SiC", "note": "It's at 2a (0, 0, 0).", "r²SCAN": 49.0, "HSE06": 51.3, "PBEsol": 51.4}], "agreement": {"margin": 1.0, "all methods": {"on_each_member's_sign": {"agree": 2, "disagree": 0}, "on_each_pair's_order": {"agree": 1, "disagree": 0}}, "HSE06 against r²SCAN": {"on_each_member's_sign": {"agree": 2, "disagree": 0}, "on_each_pair's_order": {"agree": 1, "disagree": 0}, "mean_difference": 1.15, "mean_absolute_difference_as_percent_of_the_mean_size": 2.0, "mean_absolute_difference_in_changes_between_members_as_percent_of_their_mean_size": 12.9}, "PBEsol against r²SCAN": {"on_each_member's_sign": {"agree": 2, "disagree": 0}, "on_each_pair's_order": {"agree": 1, "disagree": 0}, "mean_difference": 1.25, "mean_absolute_difference_as_percent_of_the_mean_size": 2.2, "mean_absolute_difference_in_changes_between_members_as_percent_of_their_mean_size": 12.9}}}, {"quantity": "the guest's mean stiffness against being moved alone, as a change in per cent from that of the atom that it replaces", "methods_and_checks": ["Each value is from VASP's force constants in that method, our T-matrix for one defect, and phono3py's Boltzmann equation, with our own sum over the three lowest branches. HSE06 and PBEsol take part of their force constants from r²SCAN, so the three aren't independent. Scattering by free carriers is left out, and for dopants that give them the measured added resistivity is typically four times r²SCAN's. For other impurities r²SCAN's is typically off by a factor of 1.6, either way. Both missed our pass mark of 1.5."], "members": [{"member": "β-Si3N4", "note": "Our conductivity of pure β-Si3N4 is 1.5 to 2 times the measured one.", "r²SCAN": -65.0, "HSE06": -66.0, "PBEsol": -66.0}, {"member": "4H-SiC", "note": "It's at 2a (0, 0, 0).", "r²SCAN": -61.0, "HSE06": -62.0, "PBEsol": -62.0}], "agreement": {"margin": 2.0, "all methods": {"on_each_member's_sign": {"agree": 2, "disagree": 0}, "on_each_pair's_order": {"agree": 1, "disagree": 0}}, "HSE06 against r²SCAN": {"on_each_member's_sign": {"agree": 2, "disagree": 0}, "on_each_pair's_order": {"agree": 1, "disagree": 0}, "mean_difference": -1.0, "mean_absolute_difference_as_percent_of_the_mean_size": 1.6, "mean_absolute_difference_in_changes_between_members_as_percent_of_their_mean_size": 0.0}, "PBEsol against r²SCAN": {"on_each_member's_sign": {"agree": 2, "disagree": 0}, "on_each_pair's_order": {"agree": 1, "disagree": 0}, "mean_difference": -1.0, "mean_absolute_difference_as_percent_of_the_mean_size": 1.6, "mean_absolute_difference_in_changes_between_members_as_percent_of_their_mean_size": 0.0}}}]}